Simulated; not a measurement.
{"formula": "PbTi3O7", "space_group": "P2_1/m", "property": "Seebeck coefficient against doping and temperature", "of": {"carriers": "electrons"}, "method": {"name": "Boltzmann equation at a constant relaxation time, on r²SCAN's bands with spin–orbit coupling", "program": "The DFT code and BoltzTraP2 26.3.1", "known_error": "In our only tests with gaps over 1 eV in r²SCAN, on three oxides and TiCoSb, whose gaps reach 2.2 eV, it fell short of all 14 measured coefficients, typically by a third. Our checks add no k-points between the lines that a note describes, so a value can occasionally be off by several times what they show, above all where many bands cross near an edge, as in a supercell."}, "notes": ["Each mass is that of one parabolic band with as many electrons and the same conductivity or Seebeck coefficient.", "While one sign of carrier conducts, the coefficient depends on how the relaxation time changes with energy, and not on its length. The second set of values has scattering in proportion to the density of states, which in doped crystals missed measurements by more, nearly always falling short, and sometimes had the wrong sign.", "Doping only moves the Fermi level in the static crystal's bands, which is crude at 10²¹ per cm³. Phonon drag and polarons are left out, and whether the crystal can be so doped or so heated isn't calculated.", "The remaining notes are on the crystal's structure and ground state.", "The gap in r²SCAN is typically 20 to 30% too narrow, by our tests."], "caution": "Some of these results are doubtful; see the notes after them.", "structure": {"cell": {"a": 6.607, "b": 3.805, "c": 10.757, "beta": 98.2}, "sites": [["Pb", "2e", 0.0042, 0.25, 0.1503], ["Ti", "2e", 0.2538, 0.25, 0.6553], ["Ti", "2e", 0.5517, 0.25, 0.8986], ["Ti", "2e", 0.6942, 0.25, 0.5653], ["O", "2e", 0.2504, 0.25, 0.8237], ["O", "2e", 0.3556, 0.25, 0.4787], ["O", "2e", 0.4741, 0.25, 0.0732], ["O", "2e", 0.566, 0.25, 0.7143], ["O", "2e", 0.7443, 0.25, 0.383], ["O", "2e", 0.8324, 0.25, 0.9443], ["O", "2e", 0.9553, 0.25, 0.629]], "relaxed_in": "r²SCAN", "starting_structure": "a calculated one from the Materials Project"}, "values": {"net_doping_per_cm3": [1e+18, 1e+19, 1e+20, 1e+21], "seebeck_coefficient_microvolt_per_K": {"300 K": [-701, -502, -304, -111], "600 K": [-759, -561, -362, -166], "900 K": [-797, -599, -400, -204]}, "seebeck_coefficient_with_scattering_by_density_of_states_microvolt_per_K": {"300 K": [-685, -487, -288, -94], "600 K": [-736, -538, -339, -140], "900 K": [-768, -570, -371, -172]}, "seebeck_coefficient_by_axis_microvolt_per_K": {"best conducting": {"300 K": [-704, -506, -308, -118], "600 K": [-762, -563, -365, -167], "900 K": [-795, -596, -398, -200]}, "second": {"300 K": [-683, -484, -284, -76], "600 K": [-736, -538, -340, -146], "900 K": [-794, -596, -398, -210]}, "third": {"300 K": [-873, -675, -479, -287], "600 K": [-954, -756, -555, -340], "900 K": [-939, -740, -541, -331]}}, "conductivity_over_relaxation_time_1e18_per_ohm_m_s": {"300 K": [0.0088, 0.088, 0.87, 8.0], "600 K": [0.0071, 0.071, 0.7, 6.4], "900 K": [0.0056, 0.055, 0.55, 5.1]}, "conductivity_over_relaxation_time_by_axis_1e18_per_ohm_m_s": {"best conducting": {"300 K": [0.022, 0.22, 2.1, 20], "600 K": [0.018, 0.18, 1.8, 16], "900 K": [0.014, 0.14, 1.4, 13]}, "second": {"300 K": [0.0048, 0.048, 0.48, 3.8], "600 K": [0.0032, 0.032, 0.31, 2.6], "900 K": [0.0024, 0.023, 0.23, 2.1]}, "third": {"300 K": [4.1e-05, 0.00041, 0.0043, 0.073], "600 K": [0.00017, 0.0017, 0.017, 0.22], "900 K": [0.00029, 0.0029, 0.029, 0.33]}}, "fermi_level_above_the_conduction_band_bottom_eV": {"300 K": [-0.16, -0.1, -0.04, 0.05], "600 K": [-0.36, -0.24, -0.12, 0.02], "900 K": [-0.58, -0.41, -0.23, -0.03]}, "conductivity_mass_in_electron_masses": {"300 K": [3.2, 3.2, 3.2, 3.5], "600 K": [4.0, 4.0, 4.0, 4.4], "900 K": [5.1, 5.1, 5.1, 5.6]}, "seebeck_mass_in_electron_masses": {"300 K": [5.0, 5.0, 4.9, 4.1], "600 K": [3.9, 3.9, 3.9, 3.5], "900 K": [3.5, 3.5, 3.5, 3.3]}, "highest_power_factor_over_relaxation_time_1e10_W_per_m_K2_s": {"300 K": 12, "600 K": 18, "900 K": 21}, "doping_at_that_power_factor_per_cm3": {"300 K": 5e+20, "600 K": 8e+20, "900 K": 1e+21}, "seebeck_coefficient_at_that_power_factor_microvolt_per_K": {"300 K": -173, "600 K": -185, "900 K": -204}, "gap_of_these_bands_eV": 2.37}, "ground_state": {"method": "r²SCAN", "program": "dft", "energy_above_hull_meV_per_atom": 0, "magnetic_order": "none"}, "notes_on_the_results": {"notes": ["The bands have a gap of 2.37 eV, against a gap of 2.36 eV without spin–orbit coupling.", "Within 0.3 eV of their bottom, the conduction bands have minima at the zone-boundary point k = (0, 0, 0.5) (one valley), at Γ (one valley, 0.01 eV higher), at a point near k = (0, 0.39, 0.5) (2 valleys, 0.16 eV higher), at the zone-boundary point k = (0, 0.5, 0.5) (one valley, 0.20 eV higher) and further off at other points. Here k is in the reciprocal axes of the conventional cell. Valleys with a barrier of under 15 meV between them count as one. Where two bands cross, the interpolation can make the crossing look like a valley.", "The sums count the calculated bands' states within 1.2 eV of the band edges, with BoltzTraP2's limit on the Fermi function's argument (fd._FD_XMAX) set to 60. For the second set, our script finds the mean squared velocity at each energy in bins of 0.005 meV, on up to eight randomly shifted k-meshes.", "BoltzTraP2 interpolated the bands from 409 k-points that symmetry leaves distinct, and misses further points near the edges by about 1 meV. The crystal's lattice planes lie up to 10.6 Å apart, so each k-point near a band edge was put on a line of 12 across the zone, at right angles to those planes. As a check, the sums were repeated with lines of half as many, and with a Fourier series that is smoother from one line to the next, each time with other random shifts. That changes the given tables of Seebeck coefficients and conductivities by 3% or less, with a coefficient's size taken as at least 86 μV/K and at most 500.", "The values without an axis are for grains of all orientations side by side. In so low a symmetry the axes are the conductivity's principal ones, which are found anew at each doping and temperature. It can conduct under 5% as well along the third as it does at best, so the coefficient there is of little use.", "The highest power factor is sought among the dopings of 10¹⁷ to 10²¹ per cm³ that give the coefficient the carriers' own sign, and leave the Fermi level within 0.5 eV of the gap. At 900 K it is still rising at one of those limits."]}, "run_times": {"this_property": ["r²SCAN+SOC single point with band energies, 5 runs (22 atoms, 36 k-points): from 1.9 min (bands at 48 k-points) to 4.6 min (bands at 102 k-points) on 16 vCPUs, summing to 18 min.", "BoltzTraP2, band interpolation and Boltzmann transport, 3 runs (22 atoms, 18 bands): from 18 s (409 irreducible k-points) to 25 s (247 irreducible k-points) on 4 vCPUs (AMD EPYC), summing to 64 s.", "BoltzTraP2, band interpolation and search for valleys (22 atoms, 18 bands, 212 irreducible k-points): 3 s on 4 vCPUs (AMD EPYC).", "Together these used 4.8 vCPU-hours."]}}